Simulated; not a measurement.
{"fragment": "RuCl2(CO)", "formula": "RuCOCl2", "covered_by": "O*, 10 in the cell, or 9.8 a nm²", "face": "Ru(0001)", "about": "Part of a network of reactions for the thermal atomic layer deposition of Ru on itself. The slab was cut from the crystal at rev-vdW-DF2's lattice (a = 2.711, c = 4.276 Å), and is 6.4 Å thick, with its lowest 50% of atoms held. In rev-vdW-DF2's tests of this slab with Cl, CO and an adatom, a finer k-mesh than the energies' moved an energy of adsorption by up to 0.01 eV (0.5%), a wider cell (where the site was the same) by 0.01 eV (0.6%), and more held layers by 0.07 eV (3.3%), where the percentages are of those energies' mean size.", "method": "Plane-wave PAW DFT in our DFT code. rev-vdW-DF2 made the structures and vibrations, from starts that learned potentials proposed, and r²SCAN+rVV10, optB88-vdW and RPBE are single points on those structures. optB88-vdW is close kin to rev-vdW-DF2, so their agreement shows little. RPBE has no dispersion, so it binds large fragments too weakly, to the slab and to each other. A star marks what is adsorbed. Energies are electronic, with no zero-point energy unless they say so. PET-MAD ran with D3 dispersion. The slab is Ru64, with its lowest 32 atoms held, in a cell of 1.02 nm² by 22.5 Å, with a dipole correction. Its k-mesh is 2×2 shifted for structures and 3×3 shifted for energies, which are extrapolated from a Gaussian smearing of 0.2 eV. Each energy had a search for lower electronic states. rev-vdW-DF2's also tested for a magnet, and the other methods have spin only where it found one. In a bond or a structure the slab's atoms are marked (s) and the layer's (l), and z is from the slab's highest atom under the layer alone. Atoms count as bonded within 1.22 times the sum of their covalent radii plus 0.1 Å, and hollows of different stacking aren't told apart. Wavenumbers are with the slab held still, so by the reduced mass the stretch of a bond to one of its atoms is too low, by up to about half where that atom is much the lighter. The layer is held still too, so the stretch of a heavy atom's bond to one of its light atoms can be several times too low. The layer's copies are spectators, and whatever the equation names is added to them. Every structure has that same count, which stay whole on the slab but are arranged anew, and its energy is taken against the layer alone, as its own search arranged it, which needn't be the lowest way. What is added can squeeze the spectators into the rest of a small cell, which can cost more than on a wide face at this coverage. Only a metal atom that is added, bare or in a complex, may bond to spectators, and not if one of its ligands is their like. Any other bond to one counts as another species, and so as another step. Whether such a layer would form, or last at a process's temperature, isn't tested here.", "the_layer_alone_in_rev-vdW-DF2": {"copies_by_their_bonds": {"O to 3 Ru": 10}}, "known_errors": ["Against 9 binding energies of H, O and small molecules on Ru, Rh and Ir, derived from measurements, the mean absolute error was 0.33 eV (29% of the mean size) in rev-vdW-DF2, 0.49 (43%) in r²SCAN+rVV10, 0.33 (29%) in optB88-vdW and 0.29 (25%) in RPBE. In rev-vdW-DF2, all of them were too strong. RPBE's error is mostly that of NH₃ and two alkanes, which it binds too weakly or not at all. In rev-vdW-DF2, 7 differences between them of over 0.2 eV (0.61 on average) were 25% off, and 100% had the right sign. So rev-vdW-DF2 missed our pass mark (0.2 eV and 25%, with differences under 50% off and 85% right in sign). Trends between faces are barely tested. No measured case had a halogen, a precursor or a large ligand, or was on Mo or a compound.", "In all 26 whole reactions that were checked against tabulated enthalpies (of metal halides, carbonyls and RuO₄), all four methods put the way from the gaseous precursor to the film too far uphill, by a mean 1.6 to 1.9 eV a molecule (47% to 57% of the mean size). Their spread doesn't show this error, and how it's shared among the steps is unknown.", "That check is of clean faces. Among spectators only two values were checked, water's binding among O on Ru and CO's barrier to burning among O on Rh (with 0.44 of a layer, against the measured 0.5), and the mean absolute error was 0.18 eV (20% of the mean size) in rev-vdW-DF2, 0.33 (37%) in r²SCAN+rVV10, 0.18 (21%) in optB88-vdW and 0.27 (30%) in RPBE. These are too few for a pass.", "A lower arrangement may exist. A fragment that is no step's reactant has seldom had such a start.", "Of 161 random states and tops on covered faces, a search twice as long from another seed found one lower by over 0.1 eV for 29 (18%), by 1.12 eV at most, and only a higher one for 25. It found one for 1 of the 2 that had none.", "In 14 random cases with no spin in the narrower cells, VASP's r²SCAN+rVV10 gave the saddles' heights over their two ends within 0.008 eV of this program's on average (1.0% of their mean size), and 0.04 eV at worst."], "search": "The learned potential PET-MAD relaxed 56 starts, and then 32 changes to the lowest. Some were set aside, as it broke up (1 start). Another learned potential relaxed the lowest again. DFT relaxed 5 of the proposed structures.", "reaction": "Ru(solid) + CH4(g) + H2O(g) + 2 HCl(g) → RuCl2(CO)* + 4 H2(g)", "its_energy_eV": {"covered": {"rev-vdW-DF2": 1.07, "r²SCAN+rVV10": 0.81, "optB88-vdW": 0.8, "RPBE": 2.71, "range": "1.91 eV, 142% of their mean size (0.27 eV without RPBE)", "signs": "agree"}, "clean": {"rev-vdW-DF2": -0.58, "r²SCAN+rVV10": -0.71, "optB88-vdW": -0.71, "RPBE": 0.87}}, "rise_from_the_clean_face_eV": {"rev-vdW-DF2": 1.65, "r²SCAN+rVV10": 1.52, "optB88-vdW": 1.51, "RPBE": 1.84, "range": "0.33 eV, 20% of their mean size (0.14 eV without RPBE)", "signs": "agree"}, "in_rev-vdW-DF2": {"bonded": "Ru to 2 Ru; Cl to 1 Ru (×2); Ru to a spectator's O", "bonded_on_the_clean_face": "Ru to 3 Ru; C to 3 Ru; O to 1 Ru; Cl to 1 Ru (×2)", "bonds_to_the_slab_Å": {"Ru1–Ru(s)": [2.5, 2.93], "Cl4–Ru(s)": [2.43], "Cl5–Ru(s)": [2.57]}, "own_bonds_Å": {"Ru1–C2": 1.85, "C2–O3": 1.15, "Ru1–Cl4": 2.36, "Ru1–Cl5": 2.3}, "bader_charge_e": -0.15, "bader_charges_e": {"Ru1": 0.73, "C2": 0.93, "O3": -1.07, "Cl4": -0.4, "Cl5": -0.35}, "work_function_eV": {"the_layer_alone": 6.38, "with_it": 5.96}, "wavenumbers_cm-1": "53 70 93 102 120 146 154 177 214 283 334 430 507 509 1988", "to_the_nearest_spectators_Å": ["Ru1–O(l) 2.24", "Cl5–O(l) 2.67", "Cl4–O(l) 3.13"], "structure_Å": "Ru1 0.00 0.00 2.17; C2 -1.48 -0.86 2.88; O3 -2.40 -1.36 3.37; Cl4 1.58 -1.74 2.29; Cl5 -0.70 2.17 2.48; Ru(s) -0.90 -1.68 -0.05; Ru(s) 0.37 0.56 -0.24; Ru(s) 1.78 -1.80 -0.13; Ru(s) -0.90 2.88 0.02; O(l) 1.64 1.16 1.18; O(l) -2.31 3.79 1.10; O(l) -0.90 -3.25 1.12"}, "doubts": ["Some of these results are doubtful; see the notes after them."], "notes_on_the_results": {"doubts": ["In rev-vdW-DF2 1 of 5 starts of RuCl2(CO)* on the clean face didn't stay as they were. The lowest of those became RuCl(CO)* + Cl*, 0.30 eV below the given state, which may be short-lived."]}, "run_times": ["a search for a fragment's layers with the learned potential PET-MAD (82 atoms): 707 s on 16 vCPUs (AMD EPYC).", "anneals by molecular dynamics, and relaxations with a learned potential, and not DFT (74 atoms): 107 s on one shared H100.", "relaxations with a learned potential, and not DFT, 2 runs (74 to 79 atoms): 1 s each on one shared H100.", "rev-vdW-DF2 relaxation of a slab in our DFT code, 10 runs (74 to 79 atoms): 36 to 386 s each on 16 vCPUs (AMD EPYC, Intel Xeon).", "rev-vdW-DF2 single point on a slab in our DFT code, with a search for lower electronic states, 3 runs (74 to 79 atoms): 18 to 900 s each on 16 vCPUs (AMD EPYC, Intel Xeon).", "a search for a fragment's poses with the learned potential PET-MAD (69 atoms): 765 s on 16 vCPUs (AMD EPYC).", "a search for a fragment's poses among spectators with the learned potential PET-MAD (79 atoms): 285 s on 16 vCPUs (AMD EPYC).", "r²SCAN+rVV10 single point on a slab in our DFT code, with a search for lower electronic states, 2 runs (74 to 79 atoms): 125 to 154 s each on 16 vCPUs (AMD EPYC).", "optB88-vdW single point on a slab in our DFT code, with a search for lower electronic states, 2 runs (74 to 79 atoms): 40 to 55 s each on 16 vCPUs (AMD EPYC).", "RPBE single point on a slab in our DFT code, with a search for lower electronic states, 2 runs (74 to 79 atoms): 33 to 50 s each on 16 vCPUs (AMD EPYC).", "rev-vdW-DF2 force constants of an adsorbate by finite differences in our DFT code (79 atoms): 371 s on 16 vCPUs (AMD EPYC)."]}